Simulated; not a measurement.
{"formula": "Ba3Ag2N", "space_group": "C2/c", "property": "relaxed structure and formation energy", "method": {"name": "r²SCAN", "program": "dft", "known_error": "On alloys and other crystals with few anions or none in our tests, it missed measured formation enthalpies by 0.05 eV per atom and volumes by 1.5% on average. Its competing phases and elements may have used any of our builds. Put on one zero, their energies agreed within 0.13 meV per atom in nine of ten, but about one magnetic run in fifty ended in another state."}, "notes": ["A learned potential took the relaxation's first steps, and DFT finished it. No distortion of lower symmetry was looked for, except any that an order of spins or orbitals brings, so the crystal may be unstable against one.", "The hull is built from a list of measured and predicted phases of these elements, in the same method. Most of those were relaxed by a learned potential and then loosely by DFT, which in a few left the potential's cell as it was.", "In our tests the cohesive energies of 22 transition metals missed by 0.4 eV per atom on average, and a compound carries its elements' errors in proportion.", "The states at the Fermi level are averaged over about 0.1 eV.", "A label such as Ba1 counts that element's sites, in the structure's order.", "The formation energy is relative to bcc Ba, fcc Ag and N₂ molecules.", "Our list of phases has no other structure of this formula, so none was compared."], "structure": {"cell": {"a": 12.472, "b": 8.766, "c": 7.606, "beta": 100.09}, "sites": [["Ba", "4e", 0, 0.1337, 0.25], ["Ba", "8f", 0.1324, 0.4353, 0.9764], ["Ag", "8f", 0.1908, 0.1999, 0.6328], ["N", "4e", 0, 0.4152, 0.25]], "relaxed_in": "r²SCAN", "before_relaxation": {"source": "a calculated one from the Alexandria database", "space_group": "C2/c", "cell": {"a": 12.544, "b": 8.968, "c": 7.68, "beta": 99.38}, "sites": [["Ba", "4e", 0, 0.1344, 0.25], ["Ba", "8f", 0.1342, 0.4377, 0.9776], ["Ag", "8f", 0.1883, 0.1996, 0.6355], ["N", "4e", 0, 0.4158, 0.25]]}}, "values": {"formation_energy_eV_per_atom": -0.336, "energy_above_hull_meV_per_atom": 105, "cohesive_energy_eV_per_atom": 3.11, "band_gap_eV": 0.0, "states_at_fermi_level_per_eV_per_atom": 0.45, "unenhanced_sommerfeld_coefficient_mJ_per_K2_per_mol_of_atoms": 1.07, "density_g_per_cm3": 5.21, "volume_Å3_per_atom": 34.11, "magnetic_order": "none", "dimensions_of_bonding": 3, "is_polar": false, "nearest_neighbours_Å": {"Ba–N": 2.47, "Ag–Ag": 2.84}, "neighbours": {"Ba1": "1 N at 2.47 Å and 2 Ag at 3.47 Å", "Ba2": "2 N at 2.53 and 2.88 Å (98° apart), 4 Ag at 3.40 to 3.58 Å and 1 Ba at 3.57 Å", "Ag": "1 Ag at 2.84 Å and 5 Ba at 3.40 to 3.58 Å", "N": "5 Ba (1 at 2.47, 2 at 2.53 and 2 at 2.88 Å) [NBa₅ trigonal bipyramid]"}, "lowest_mixture_of_other_formulas": [{"formula": "BaAg2", "space_group": "P6/mmm", "share_of_atoms": 0.5, "formation_energy_eV_per_atom": -0.291, "structure_is_from": "the Materials Project"}, {"formula": "Ba2N", "space_group": "R-3m", "share_of_atoms": 0.5, "formation_energy_eV_per_atom": -0.59, "structure_is_from": "the Materials Project"}], "energy_above_that_mixture_meV_per_atom": 105}, "notes_on_the_results": {"notes": ["The BaAg₂ in the mixture lies 7 meV per atom below a measured form, which is in space group Imma (COD 2009180).", "No lower state came from starting with parallel spins."]}, "run_times": {"relaxation_and_ground_state": ["The learned potential PET-MAD, first guess at the structure, which DFT may not use (12 atoms): 22 s on 4 vCPUs (AMD EPYC).", "r²SCAN single point, 2 runs (12 atoms): 24 s (80 k-points, light settings) and 27 s (24 k-points, spin-polarised) on 4 vCPUs (Intel Xeon).", "r²SCAN single point, 3 runs (12 atoms): from 7 s (80 k-points, spin-polarised, light settings) to 12 s (245 k-points) on 16 vCPUs (AMD EPYC), summing to 29 s.", "r²SCAN relaxation (12 atoms, 5×5×5 k-mesh, 7 steps): 27 s on 16 vCPUs (Intel Xeon).", "r²SCAN single point with band energies (12 atoms, 5×5×5 k-mesh, bands at 172 k-points): 20 s on 16 vCPUs (AMD EPYC).", "Together these used 25 vCPU-minutes."]}}